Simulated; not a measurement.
{"formula": "GaI", "space_group": "I4/mmm", "property": "Bader charges", "method": {"name": "r²SCAN+rVV10, with Bader's analysis of the density", "program": "our DFT code", "known_error": "In our tests on over 100 crystals, our DFT code's and VASP's mean charges of an element differed by 0.01 e in the median, and by about 0.3 e at most, in perchlorates, where our DFT code's match a calculation with all the electrons."}, "notes": ["A Bader charge is not an oxidation state: in a salt it's usually smaller, and in an alloy it also counts how the atoms share the space.", "Our own script averages the atoms' charges, and gives any maximum of the density on a bond between two like atoms of a non-metal or metalloid to those atoms.", "The values leave out spin–orbit coupling."], "caution": "The crystal's structure or ground state is in some doubt; see the notes after the results.", "structure": {"cell": {"a": 4.56, "c": 13.238}, "sites": [["Ga", "4e", 0, 0, 0.1232], ["I", "4e", 0, 0, 0.3498]], "relaxed_in": "r²SCAN+rVV10", "starting_structure": "a calculated one, made by putting other elements into a structure from the Materials Project or the Crystallography Open Database and relaxing it with the learned potential PET-OMat"}, "values": {"mean_charges_e": {"Ga": 0.53, "I": -0.53}, "mean_basin_volumes_Å3": {"Ga": 25.3, "I": 43.5}}, "ground_state": {"method": "r²SCAN+rVV10", "program": "our DFT code", "energy_above_hull_meV_per_atom": 125, "magnetic_order": "none"}, "notes_on_the_results": {"notes": ["The remaining notes are on the crystal's structure and ground state.", "The crystal's strongest bonds, judged by their lengths, formed layers before its relaxation, and now form a three-dimensional network.", "Another structure of this formula, one built by analogy with a form of InI, in space group Cmcm, lies 48 meV per atom below the crystal.", "At its size, the gap in r²SCAN+rVV10 is typically 20 to 40% too narrow, by our tests, and can be under half the real one."]}, "run_times": {"this_property": ["Our DFT code, r²SCAN+rVV10 single point with Bader charges (4 atoms, 256 k-points): 15 s on 4 vCPUs (Intel Xeon)."]}}